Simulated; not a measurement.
{"formula": "Ga7AlAs8", "space_group": "F-43m", "property": "a dopant's or impurity's charge states, levels and formation energy", "of": {"defect": "interstitial Mo"}, "series": ["Guests between the atoms in Ga7AlAs8 (F-43m)", "Mo between the atoms in different crystals"], "results": {"r²SCAN": {"method": {"name": "r²SCAN supercell at one k-point, searched from several starting structures in PBEsol, corrected for its size, and set against HSE06's band edges, with the energies of the states that are stable or nearly so from a larger supercell of 128 atoms at four k-points", "program": "VASP 6.6.1 for the supercells and the alignment of the band edges, and our DFT code for the host's permittivities, gap in HSE06 and competing phases, with our own scripts for the search, the relaxations and the size correction", "known_error": "As it's run here, against 10 measured levels of interstitials (all in Si or Ge), this method was 0.08 eV off on average, or 7% of the gap (18% at worst), where guessing mid-gap is 27% off. Any that it didn't find in the gap (2) count as at its edge. That passed our mark. As it's run here, against 33 measured levels of 4d and 5d metals on a site (21 in Si or Ge), this method was 0.18 eV off on average, or 14% of the gap (35% at worst), and mostly too high, where guessing mid-gap is 26% off. Any that it didn't find in the gap (5) count as at its edge. That passed our mark. The tests of the method as it's run here weren't blind: the calculation, and our rules for which values count, were refined after results on those cases had been seen, though nothing was fitted to them. Formation energies were checked only for 8 interstitial 3d metals in Si, and were 0.43 eV (16%) from measured ones on average, and mostly too low.", "formation_energies": "They are VASP's, all lowered by 0.04 eV, which is our DFT code's difference from it on single points at a charge of +1, each with its own elements. That is because VASP's PAW files here are lighter."}, "values": {"host_band_gap_in_HSE06_eV": 1.48, "stable_charges": [2, 1, 0], "further_charges_may_be_stable": true, "transition_levels": [{"charges": "+2/+1", "above_valence_band_eV": 0.33, "below_conduction_band_eV": 1.15}, {"charges": "+1/0", "above_valence_band_eV": 0.78, "below_conduction_band_eV": 0.71}], "formation_energy_with_fermi_level_at_valence_band_top_eV": {"+3": 2.68, "+2": 2.55, "+1": 2.89, "0": 3.66}, "formation_energy_with_fermi_level_in_mid_gap_eV": 3.63, "growth_for_these_energies": {"favours_the_defect": "most", "chemical_potentials_from_elements_at_0_K_eV": {"Mo": -0.13}, "in_equilibrium_with": ["solid Mo₃Ga from the Materials Project", "solid Mo₅As₄ from the Materials Project", "solid GaAs from the Materials Project"]}, "unpaired_electrons": {"+2": 2, "+1": 1, "0": 0}, "capture_of_a_carrier": {"charge_before": 0, "captures": "hole", "zero_phonon_line_eV": 0.78, "relaxation_energy_eV": 0.14, "mean_phonon_energy_meV": 22, "huang_rhys_factor": 6.6, "classical_barrier_to_nonradiative_capture_eV": 0.72, "emission_peak_if_radiative_eV": 0.64, "emission_width_at_300_K_eV": 0.21}}, "bader_charges": {"method": "Bader's partition of r²SCAN's density in our DFT code, on VASP's structures and spins, in units of e. They are usually much smaller than formal charges.", "by_the_cell's_charge": {"+2": {"guest": 0.59, "nearest_neighbours": [{"element": "Ga", "count": 3, "mean_charge": 0.7, "in_the_perfect_crystal": 0.77}, {"element": "Al", "count": 1, "mean_charge": 2.1, "in_the_perfect_crystal": 2.1}, {"element": "As", "count": 6, "mean_charge": -0.92, "in_the_perfect_crystal": -0.94}]}, "+1": {"guest": 0.36, "nearest_neighbours": [{"element": "Ga", "count": 3, "mean_charge": 0.69, "in_the_perfect_crystal": 0.77}, {"element": "Al", "count": 1, "mean_charge": 2.13, "in_the_perfect_crystal": 2.1}, {"element": "As", "count": 6, "mean_charge": -0.94, "in_the_perfect_crystal": -0.94}]}, "0": {"guest": 0.23, "nearest_neighbours": [{"element": "Ga", "count": 3, "mean_charge": 0.68, "in_the_perfect_crystal": 0.77}, {"element": "Al", "count": 1, "mean_charge": 2.14, "in_the_perfect_crystal": 2.1}, {"element": "As", "count": 6, "mean_charge": -0.96, "in_the_perfect_crystal": -0.94}]}}}, "second_code": {"method": "Our DFT code repeated the stable states in r²SCAN as single points on VASP's structures and spins, with its own PAW files and its own energies of the elements. It then searched each for a lower electronic state, with the spin free and the atoms held. The structures, the band edges, any change in a larger supercell and any hydrogen-like estimate are taken from the first calculation, so those aren't checked.", "levels_above_valence_band": {"(+2/+1)": {"VASP_eV": 0.33, "dft_eV": 0.35, "difference_as_percent_of_the_gap": 0.9}, "(+1/0)": {"VASP_eV": 0.78, "dft_eV": 0.8, "difference_as_percent_of_the_gap": 1.3}}, "formation_energy_from_the_elements_in_mid_gap": {"VASP_eV": 3.54, "dft_eV": 3.5, "difference_as_percent": -1.2}, "search_by_charge": {"+2": "It found no state more than 0.05 eV lower.", "+1": "It found no state more than 0.05 eV lower.", "0": "It found no state more than 0.05 eV lower."}}, "g0w0": {"method": "Our DFT code ran G₀W₀ from r²SCAN, without spin–orbit coupling, on the host's own cell, with a k-mesh of 2×2×2, and on the defect's closed shells, with the supercell's 64 sites and one k-point. A closed shell's quasiparticle gives the level with the atoms held, and our own code corrects that for the cell's size, taking its charge as a point. VASP's energy of the relaxation that follows is added where an electron leaves, and subtracted where one arrives. A level that takes several electrons at once is the mean of its steps. These levels weren't converged in the cell's size or checked against measurements, and a d or f level can depend strongly on the functional from which G₀W₀ starts.", "host's_gap_eV": 1.55, "levels": {"(+1/0)": {"r²SCAN's_level_as_percent_of_HSE06's_gap": 52, "G₀W₀'s_level_above_its_valence_band_eV": 0.82, "as_percent_of_its_gap": 53, "steps": [{"from_charge": 0, "to_charge": 1, "G₀W₀'s_level_with_the_atoms_held_eV": 0.69, "r²SCAN's_relaxation_energy_eV": 0.14}]}}}}, "HSE06": {"method": {"name": "HSE06 supercell at one k-point, with the atoms relaxed from where r²SCAN left them after a search in PBEsol, and corrected for its size, with r²SCAN's changes of energy in a larger supercell of 128 atoms at four k-points", "program": "Our DFT code, after the semilocal runs in VASP 6.6.1, with our own scripts for the search, the relaxations and the size correction", "known_error": "As it's run here, against 9 measured levels of interstitials (all in Si or Ge), this method was 0.13 eV off on average, or 12% of the gap (28% at worst), where guessing mid-gap is 26% off. Any that it didn't find in the gap (2) count as at its edge. That missed our pass mark, since it lacked over a fifth of the levels. It gave no value for 1 more. As it's run here, against 33 measured levels of 4d and 5d metals on a site (21 in Si or Ge), this method was 0.12 eV off on average, or 10% of the gap (32% at worst), and mostly too high, where guessing mid-gap is 26% off. Any that it didn't find in the gap (6) count as at its edge. That passed our mark. The tests of the method as it's run here weren't blind: the calculation, and our rules for which values count, were refined after results on those cases had been seen, though nothing was fitted to them."}, "values": {"host_band_gap_eV": 1.48, "stable_charges": [2, 1, 0], "further_charges_may_be_stable": true, "transition_levels": [{"charges": "+2/+1", "above_valence_band_eV": 0.36, "below_conduction_band_eV": 1.13}, {"charges": "+1/0", "above_valence_band_eV": 0.85, "below_conduction_band_eV": 0.63}], "capture_of_a_carrier": {"charge_before": 0, "captures": "hole", "zero_phonon_line_eV": 0.85, "relaxation_energy_eV": 0.16, "mean_phonon_energy_meV": 24, "huang_rhys_factor": 6.6, "classical_barrier_to_nonradiative_capture_eV": 0.76, "emission_peak_if_radiative_eV": 0.7, "emission_width_at_300_K_eV": 0.22}}}, "DD-RSH-CAM": {"method": {"name": "DD-RSH-CAM supercell at one k-point, with the atoms relaxed from where r²SCAN left them after a search in PBEsol, and corrected for its size, with r²SCAN's changes of energy in a larger supercell of 128 atoms at four k-points", "program": "Our DFT code, after the semilocal runs in VASP 6.6.1, with our own scripts for the search, the relaxations and the size correction", "known_error": "As it's run here, against 9 measured levels of interstitials (all in Si or Ge), this method was 0.23 eV off on average, or 20% of the gap (54% at worst), and mostly too high, where guessing mid-gap is 26% off. Any that it didn't find in the gap (2) count as at its edge. That missed our pass mark, since it lacked over a fifth of the levels. It gave no value for 1 more. As it's run here, against 31 measured levels of 4d and 5d metals on a site (21 in Si or Ge), this method was 0.17 eV off on average, or 13% of the gap (32% at worst), and mostly too high, where guessing mid-gap is 25% off. Any that it didn't find in the gap (6) count as at its edge. That passed our mark. It gave no value for 2 more. The tests of the method as it's run here weren't blind: the calculation, and our rules for which values count, were refined after results on those cases had been seen, though nothing was fitted to them."}, "values": {"host_band_gap_eV": 1.71, "stable_charges": [2, 1, 0], "further_charges_may_be_stable": true, "transition_levels": [{"charges": "+2/+1", "above_valence_band_eV": 0.42, "below_conduction_band_eV": 1.29}, {"charges": "+1/0", "above_valence_band_eV": 0.91, "below_conduction_band_eV": 0.8}], "capture_of_a_carrier": {"charge_before": 0, "captures": "hole", "zero_phonon_line_eV": 0.91, "relaxation_energy_eV": 0.16, "mean_phonon_energy_meV": 24, "huang_rhys_factor": 6.6, "classical_barrier_to_nonradiative_capture_eV": 0.86, "emission_peak_if_radiative_eV": 0.75, "emission_width_at_300_K_eV": 0.22}}}}, "agreement": "The functionals r²SCAN, HSE06 and DD-RSH-CAM agree that this defect can turn positive (a donor level), and that it is stable at a charge of +2, +1 and 0. A level counts here however deep it is, and needn't dope the crystal. Further charges may be stable in each. Of the levels that can be compared, (+1/0) differs most: r²SCAN, HSE06 and DD-RSH-CAM put it 53%, 57% and 53% of the way up their gaps, and differ by 4% of the gap. These results aren't independent: the hybrids start from r²SCAN's structures and spins, or from each other's, and try no other charge, and r²SCAN takes HSE06's band edges.", "formation_energy_from_the_elements_in_mid_gap": {"about": "The guest comes from its element at 0 K, and any atom that it replaces returns to its own, so no compound limits their chemical potentials. The Fermi level is in the middle of HSE06's gap, and each method has its own lowest charge there. The elements have r²SCAN's structures and magnetic orders in each method, but for weak moments and moves worth under 0.05 eV, and any change that r²SCAN found in a larger supercell is added in each. Unless it's noted otherwise, the r²SCAN and rev-vdW-DF2 values are VASP's, shifted by our DFT code's difference from it on single points in r²SCAN. The HSE06 value comes from the same code and supercells as its levels, with no dispersion forces. The rev-vdW-DF2 value comes from single points in VASP on r²SCAN's structures and spins, at each charge within 0.5 eV of the lowest in r²SCAN. HSE06's and rev-vdW-DF2's formation energies haven't been checked against measurements. The charge in mid-gap is +1 in r²SCAN, +1 in HSE06, 0 in rev-vdW-DF2. HSE06's value rests on elemental Mo, and a hybrid is poorly suited to a metal with partly filled d bands.", "r²SCAN": {"program": "VASP, shifted towards our DFT code", "charge": 1, "energy_eV": 3.5}, "HSE06": {"program": "our DFT code", "charge": 1, "energy_eV": 3.31, "by_charge_with_fermi_level_at_valence_band_top_eV": {"+2": 2.21, "+1": 2.57, "0": 3.42}}, "rev-vdW-DF2": {"program": "VASP, shifted towards our DFT code", "charge": 0, "energy_eV": 3.51}, "agreement": {"on_the_sign": "they agree", "spread_eV": 0.2, "spread_as_percent_of_the_mean_size": 6}}, "explaining_quantities": {"about": "These are for the first supercell, and the charges that came out stable, except those whose energy is only an estimate. Each functional relaxes from the last one's structure, and stops once it's predicted to gain under 8 meV more (16 in r²SCAN, after its first step), so distances may be a few hundredths of an Å off its own minimum, or still the last one's. One k-point can split bonds that should be equal, by as much as 6% for a soft centre in a narrow gap, and so a splitting of that size doesn't show a real distortion. A guest's move off its site may be false too. Orbitals are Kohn–Sham ones at the supercell's one k-point, which misses the band edges, and count from that functional's own valence-band top with no correction for the cell's charge, so they aren't transition levels. The nearest atoms needn't all be bonded.", "host_band_edges_on_r²SCAN's_structure_with_the_mean_potentials_aligned": {"r²SCAN": {"valence_band_top_eV": 0.0, "conduction_band_bottom_eV": 1.06}, "HSE06": {"valence_band_top_eV": -0.17, "conduction_band_bottom_eV": 1.31}}, "host_static_permittivity_in_r²SCAN_principal_values": [13.1, 13.1, 13.1], "r²SCAN": {"moments_and_shares": "within VASP's atomic spheres", "by_charge": {"+2": {"nearest_atoms_Å": {"Ga": [2.56, 2.67, 2.67], "Al": [2.66], "As": [2.8, 2.8, 2.8, 2.85, 2.85, 2.88]}, "largest_move_of_a_host_atom_Å": 0.23, "the_cell's_moment_μB": 2, "moment_on_the_guest_μB": 1.42, "highest_filled_orbital": {"eV": 0.03, "percent_on_the_guest": 65}, "lowest_empty_orbital": {"eV": 0.65, "percent_on_the_guest": 66}}, "+1": {"nearest_atoms_Å": {"Ga": [2.53, 2.62, 2.63], "Al": [2.6], "As": [2.75, 2.85, 2.85, 2.86, 2.86, 2.89]}, "largest_move_of_a_host_atom_Å": 0.2, "the_cell's_moment_μB": 1, "moment_on_the_guest_μB": 0.7, "highest_filled_orbital": {"eV": 0.34, "percent_on_the_guest": 62}, "lowest_empty_orbital": {"eV": 0.92, "percent_on_the_guest": 62}}, "0": {"nearest_atoms_Å": {"Ga": [2.52, 2.55, 2.55], "Al": [2.61], "As": [2.85, 2.86, 2.86, 2.86, 2.86, 2.87]}, "largest_move_of_a_host_atom_Å": 0.11, "the_cell's_moment_μB": 0, "highest_filled_orbital": {"eV": 0.54, "percent_on_the_guest": 59}, "lowest_empty_orbital": {"eV": 1.57, "percent_on_the_guest": 3}}}}, "HSE06": {"moments_and_shares": "Hirshfeld's and Voronoi's, in our DFT code", "by_charge": {"+2": {"nearest_atoms_Å": {"Ga": [2.57, 2.69, 2.69], "Al": [2.67], "As": [2.78, 2.78, 2.78, 2.82, 2.82, 2.86]}, "largest_move_of_a_host_atom_Å": 0.24, "the_cell's_moment_μB": 2, "moment_on_the_guest_μB": 1.44, "highest_filled_orbital": {"eV": -0.14, "percent_on_the_guest": 44}, "lowest_empty_orbital": {"eV": 1.17, "percent_on_the_guest": 44}}, "+1": {"nearest_atoms_Å": {"Ga": [2.54, 2.64, 2.65], "Al": [2.6], "As": [2.74, 2.83, 2.84, 2.84, 2.85, 2.86]}, "largest_move_of_a_host_atom_Å": 0.21, "the_cell's_moment_μB": 1, "moment_on_the_guest_μB": 0.7, "highest_filled_orbital": {"eV": 0.23, "percent_on_the_guest": 43}, "lowest_empty_orbital": {"eV": 1.46, "percent_on_the_guest": 40}}, "0": {"nearest_atoms_Å": {"Ga": [2.53, 2.56, 2.56], "Al": [2.61], "As": [2.83, 2.84, 2.84, 2.85, 2.85, 2.86]}, "largest_move_of_a_host_atom_Å": 0.12, "the_cell's_moment_μB": 0, "highest_filled_orbital": {"eV": 0.49, "percent_on_the_guest": 41}, "lowest_empty_orbital": {"eV": 1.97, "percent_on_the_guest": 2}}}}, "DD-RSH-CAM": {"moments_and_shares": "Hirshfeld's and Voronoi's, in our DFT code", "by_charge": {"+2": {"nearest_atoms_Å": {"Ga": [2.57, 2.7, 2.7], "Al": [2.67], "As": [2.77, 2.77, 2.77, 2.81, 2.82, 2.84]}, "largest_move_of_a_host_atom_Å": 0.25, "the_cell's_moment_μB": 2, "moment_on_the_guest_μB": 1.49, "highest_filled_orbital": {"eV": -0.13, "percent_on_the_guest": 45}, "lowest_empty_orbital": {"eV": 1.28, "percent_on_the_guest": 42}}, "+1": {"nearest_atoms_Å": {"Ga": [2.55, 2.65, 2.66], "Al": [2.59], "As": [2.73, 2.83, 2.83, 2.83, 2.83, 2.85]}, "largest_move_of_a_host_atom_Å": 0.21, "the_cell's_moment_μB": 1, "moment_on_the_guest_μB": 0.74, "highest_filled_orbital": {"eV": 0.21, "percent_on_the_guest": 42}, "lowest_empty_orbital": {"eV": 1.55, "percent_on_the_guest": 38}}, "0": {"nearest_atoms_Å": {"Ga": [2.54, 2.57, 2.57], "Al": [2.6], "As": [2.82, 2.83, 2.83, 2.84, 2.84, 2.85]}, "largest_move_of_a_host_atom_Å": 0.12, "the_cell's_moment_μB": 0, "highest_filled_orbital": {"eV": 0.45, "percent_on_the_guest": 41}, "lowest_empty_orbital": {"eV": 2.09, "percent_on_the_guest": 1}}}}}, "structure": {"host": {"relaxed_in": "r²SCAN", "relaxed_by": "our DFT code", "cell": {"a": 11.34}, "sites": [["Ga", "4a", 0, 0, 0], ["Ga", "24g", 0.0002, 0.25, 0.25], ["Al", "4b", 0.5, 0.5, 0.5], ["As", "16e", 0.3751, 0.3751, 0.3751], ["As", "16e", 0.875, 0.875, 0.875]], "starting_structure": "an ordered model of a disordered alloy, made by putting other elements into a structure from the Materials Project or the Crystallography Open Database and relaxing it with the learned potential PET-OMat"}, "defect_in_r²SCAN": {"supercell_vectors_Å": [[0.0, 11.34, 0.0], [-11.34, 0.0, 0.0], [0.0, 0.0, 11.34]], "the_16_nearest_atoms_from_the_guest_by_charge_Å": {"+2": [["Ga", 1.46, 1.52, -1.45], ["Al", -1.52, 1.57, 1.52], ["Ga", 1.57, -1.52, 1.53], ["Ga", -1.54, -1.52, -1.57], ["As", -0.02, -2.8, 0.01], ["As", -0.02, 0.01, 2.8], ["As", -2.8, 0.0, 0.02], ["As", -0.03, -0.02, -2.85], ["As", 2.85, -0.02, 0.04], ["As", -0.06, 2.88, 0.06], ["Ga", 1.42, -4.24, -1.42], ["Ga", 1.42, 1.44, 4.24], ["Ga", -4.25, 1.44, -1.41], ["Ga", -1.45, -4.24, 1.45], ["Ga", -1.44, -1.43, 4.25], ["Ga", 1.43, -1.44, -4.25]], "+1": [["Ga", 1.44, 1.51, -1.44], ["Al", -1.5, 1.5, 1.5], ["Ga", -1.57, -1.44, -1.53], ["Ga", 1.54, -1.44, 1.57], ["As", -0.01, -2.75, 0.02], ["As", -0.04, 0.01, -2.85], ["As", 2.85, 0.01, 0.04], ["As", -0.02, 0.04, 2.86], ["As", -2.86, 0.04, 0.03], ["As", -0.06, 2.89, 0.06], ["Ga", 1.4, -4.2, -1.4], ["Ga", -1.45, -4.18, 1.44], ["Ga", 1.41, -1.4, -4.24], ["Ga", 4.24, -1.4, -1.41], ["Ga", -1.47, 1.46, -4.23], ["Ga", 4.23, 1.46, 1.47]], "0": [["Ga", 1.45, 1.48, -1.45], ["Ga", 1.46, -1.47, 1.48], ["Ga", -1.49, -1.47, -1.47], ["Al", -1.52, 1.5, 1.51], ["As", -0.06, 2.85, 0.06], ["As", -0.05, 0.06, 2.85], ["As", 2.86, 0.01, 0.02], ["As", -0.02, 0.01, -2.86], ["As", -2.86, 0.06, 0.05], ["As", -0.01, -2.87, 0.0], ["Ga", 4.23, -1.42, -1.4], ["Ga", 1.4, -1.42, -4.24], ["Ga", 1.41, -4.25, -1.41], ["Ga", 4.23, 1.43, 1.46], ["Ga", -1.46, 1.43, -4.23], ["Ga", -1.45, 4.25, -1.39]]}}}, "notes": {"on all the methods": ["Charges from +6 to 0 were calculated, in a supercell of 64 atoms whose images lie 11.3 Å apart. There, at one mean-value k-point, away from Γ, VASP relaxed 167 defect structures with PBEsol, and then, with r²SCAN, the best at each charge that the defect held. A relaxation stops, often at its first step in the second functional, once it is predicted to gain under 4 meV more in the first or 8 meV in the second (16 after its first step), and that gain is counted. One that runs out of steps may have up to 50 meV left. The size correction (after Kumagai and Oba) uses a static permittivity of 13.1. Of the structures in PBEsol, 96 began from random places, at charges of +3, +2, +1 and 0. An earlier best structure at each such charge was also relaxed further in PBEsol, towards a tolerance of 0.2 meV. Where PBEsol left other forms near the best there, the lowest few were relaxed in r²SCAN too. Last, three in PBEsol began from the best structure of a nearby charge. That stage found no clearly lower state that is counted. Since the first supercell's size can decide between close structures, one more of them, at a charge of +2, was relaxed in r²SCAN in a larger one too. No clearly lower state came of that.", "Only its likeliest places and some random ones were calculated, so a lower one may have been missed.", "A guest that takes a host atom's site, and leaves that atom between the others, can count as this defect too, but the search often misses such forms. The values aren't compared with those of the two as separate defects, which may cost less.", "Only the nearest neighbours are listed, so longer bonds may be left out.", "Every value leaves out spin–orbit coupling, which in r²SCAN narrows the host's gap by 0.10 eV (10%).", "The host was relaxed with its symmetry kept. On a coarser k-mesh that both codes took, VASP's gap with the supercell's PAW files differs from our DFT code's in HSE06 by −0.015 eV (−1.0%), and in DD-RSH-CAM by −0.066 eV (−3.8%). The conduction-band bottom is set by our DFT code's gap, so depths below it from VASP's cells would change by as much against VASP's own.", "DD-RSH-CAM's share of exact exchange comes from the electronic permittivity in r²SCAN, and wasn't made self-consistent. Fitted to the screening in the random-phase approximation on r²SCAN's bands, its inverse range is 1.20 Å⁻¹.", "The search can still miss a lower structure. In 91 settled defects of a random sample, twelve further random starting structures at each charge that they held lowered the least energy at some Fermi level by over 0.1 eV in 11, in r²SCAN's first supercell. The median of those falls was 0.4 eV (17% of the gap), and the largest 1.9 eV. Counting unstable charges too, 27 of 424 states fell by over 0.1 eV. This record's search had one more round than was tested there, and how often that still misses a structure wasn't measured.", "To scale any error here, 0.1 eV is 6.7% of this crystal's gap in HSE06. The tests and other runs of ours that the methods' notes cite mostly used earlier builds of the programs."], "on r²SCAN": ["At a charge of +4, HSE06's search found another spin lower, by up to 0.25 eV. That may not have been run or counted in r²SCAN, so its energy there may be too high, and a level wrong or missing.", "Aligned by the mean electrostatic potential, HSE06's valence-band top lies 0.17 eV below r²SCAN's, and its conduction-band bottom 0.25 eV above r²SCAN's, whose gap is 1.06 eV with the supercell's settings. Unless it is said below, a deep level stays put while those edges move, so its depth changes by that edge's shift.", "With r²SCAN, VASP also relaxed the states that are stable or nearly so in a larger supercell, of 128 atoms whose images lie 16.0 Å apart, and corrected them likewise. That changed their energies by +0.06 eV at +3, +0.07 eV at +2, +0.07 eV at +1 and +0.07 eV at 0. In that cell they and the perfect crystal were last relaxed with four k-points in place of one, which by itself changed their energies by up to 0.04 eV. The results include those changes, while the structures and the relaxation that follows a capture are the first cell's. Any other charge takes the change of the nearest one that was repeated. Counting from the valence-band top, the first cell alone gave (+2/+1) at 0.33 eV; (+1/0) at 0.78 eV.", "At a charge of +2, with two unpaired electrons and 82% of the atoms' spin on one Mo, it has 3 Ga at 2.56 to 2.67 Å, 1 Al at 2.66 Å and 6 As at 2.80 to 2.88 Å. At a charge of +1, with one unpaired electron and 79% of the atoms' spin on one Mo, it has 3 Ga at 2.53 to 2.63 Å, 1 Al at 2.60 Å and 6 As at 2.75 to 2.89 Å. At a charge of 0, it has 3 Ga at 2.52 to 2.55 Å, 1 Al at 2.61 Å and 6 As at 2.86 Å.", "These energies put the crystal 2 meV per atom above its competing phases of other formulas, which is within the functional's error, so it is taken as level with them, which narrows the chemical potentials' range or fixes them. From its element at 0 K, whatever else that would form, it costs 0.13 eV less.", "At a charge of 0 the defect can capture a hole from the valence-band top, which frees 0.78 eV. The atoms then move, by 2.2 amu^½ Å in mass-weighted distance, and give 0.14 eV to phonons, so the emission peaks at 0.64 eV. Of that relaxation, 0.02 eV is the correction for the cell's size, mostly for the ions' polarisation beyond it. The motion and its forces are only those within the cell. By the forces that set off that motion, the phonons' mean energy is 22 meV, and so the Huang–Rhys factor is 6.6. That makes the band 0.13 eV wide at half its height in the cold, and 0.21 eV at 300 K. The two states' parabolas cross 0.72 eV up, which is the classical barrier to capture without light. Any error in HSE06's gap passes into these energies. Stiff modes rule the phonons' mean energy, so the Huang–Rhys factor is a lower bound. This isn't the light of a transition within Mo's own d or f shells, which wasn't calculated. In our tests of an earlier version of this method in GaN, emission peaks were 0.15 to 0.9 eV too low, or 4 to 26% of its gap. This capture's relaxation rests on one k-point in the first supercell, and has no usable check on more. ", "Where Mo has a partly filled d or f shell, its levels are less sure, since r²SCAN misplaces such a shell. No run was made at a negative charge, since the search stops where PBEsol shows no level of the defect's own for more electrons, so such a state isn't ruled out.", "These numbers aren't settled, and are only for information. With the Fermi level at the valence-band top, the formation energy came out at 5.20 eV at a charge of +6 and 4.21 eV at +5.", "With the Fermi level at the valence-band top, the formation energy is 3.81 eV at a charge of +4. By these runs that charge is never stable, and in a larger cell the defect may not keep it.", "The size correction reaches 1.5 eV in the first supercell, so the energy at a charge of +3 is less sure.", "The chemical potentials rest on energies at 0 K in r²SCAN, by our DFT code, of the elements, the host and any competing phases, each relaxed within its symmetry and searched for lower magnetic states in small cells. Those phases were picked from lists of known and predicted crystals by earlier calculations and learned potentials' estimates, so one may have been missed. Unmeasured cells that seem to be only the host with a little of the guest weren't counted."], "on HSE06": ["Our DFT code then relaxed the perfect cell and seven of the defect's structures in HSE06, on the same lattice. The perfect cell's atoms hardly moved. The valence-band top and the gap of 1.48 eV are HSE06's by our DFT code for the crystal's own cell, whose atoms were relaxed likewise, but on a k-mesh and with its symmetry kept. That hardly changed the gap.", "At each structure's end our DFT code searched for a lower electronic state, with the net spin free. The atoms were held in that search, so it can miss a state that is lower only once they have moved. At a charge of +4 the state that counts is that search's, with two unpaired electrons, and lies 0.25 eV below the state with no net spin from which the search began, which is part of its gain on relaxing.", "With r²SCAN, VASP also relaxed the states that are stable or nearly so in a larger supercell, of 128 atoms whose images lie 16.0 Å apart, and corrected them likewise. That changed their energies by +0.06 eV at +3, +0.07 eV at +2, +0.07 eV at +1 and +0.07 eV at 0. In that cell they and the perfect crystal were last relaxed with four k-points in place of one, which by itself changed their energies by up to 0.04 eV. HSE06 wasn't run in that cell, and its energies at those charges are given the same changes. Any other charge takes the change of the nearest one that was repeated.", "As the Fermi level rises through the gap, the defect's charge goes from +2 to +1, then 0. (+2/+1) lies 0.36 eV above the valence-band top and 1.13 eV below the conduction-band bottom. (+1/0) lies 0.85 eV above the valence-band top and 0.63 eV below the conduction-band bottom. No negative state was found to be stable in the gap.", "Counting from the valence-band top, the study from r²SCAN's energies, in the same gap, has (+2/+1) at 0.33 eV; (+1/0) at 0.78 eV.", "At a charge of +2, with two unpaired electrons and 72% of the atoms' spin on one Mo, it has 3 Ga at 2.57 to 2.69 Å, 1 Al at 2.67 Å and 6 As at 2.78 to 2.86 Å. At a charge of +1, with one unpaired electron and 69% of the atoms' spin on one Mo, it has 3 Ga at 2.54 to 2.65 Å, 1 Al at 2.60 Å and 6 As at 2.74 to 2.86 Å. At a charge of 0, it has 3 Ga at 2.53 to 2.56 Å, 1 Al at 2.61 Å and 6 As at 2.84 Å.", "The defect's own relaxation in HSE06 gained 0.03 eV at +6, 0.01 eV at +5, 0.26 eV at +4, 0.02 eV at +3, 0.01 eV at +2, 0.01 eV at +1 and 0.01 eV at 0.", "At a charge of 0 the defect can capture a hole from the valence-band top, which frees 0.85 eV. The atoms then move, by 2.2 amu^½ Å in mass-weighted distance, and give 0.16 eV to phonons, so the emission peaks at 0.70 eV. Of that relaxation, 0.03 eV is the correction for the cell's size, mostly for the ions' polarisation beyond it. The motion and its forces are only those within the cell. By the forces that set off that motion, the phonons' mean energy is 24 meV, and so the Huang–Rhys factor is 6.6. That makes the band 0.14 eV wide at half its height in the cold, and 0.22 eV at 300 K. The two states' parabolas cross 0.76 eV up, which is the classical barrier to capture without light. Any error in HSE06's gap passes into these energies. Stiff modes rule the phonons' mean energy, so the Huang–Rhys factor is a lower bound. This isn't the light of a transition within Mo's own d or f shells, which wasn't calculated. This hybrid's light, as it's calculated here, wasn't checked against measurement. This capture's relaxation rests on one k-point in the first supercell, and has no usable check on more. ", "Where Mo has a partly filled d or f shell, its levels are less sure, since its starting structures and spins come from semilocal functionals, and a hybrid too can misplace such a shell. No run was made at a negative charge, since the search stops where PBEsol shows no level of the defect's own for more electrons, so such a state isn't ruled out."], "on DD-RSH-CAM": ["Our DFT code then relaxed the perfect cell and seven of the defect's structures in DD-RSH-CAM, on the same lattice. The perfect cell's atoms moved by up to 0.01 Å, which gained 0.00 eV, and the defect's structures were given the same moves beforehand. The valence-band top and the gap of 1.71 eV are DD-RSH-CAM's by our DFT code for the crystal's own cell, whose atoms were relaxed likewise, but on a k-mesh and with its symmetry kept. That hardly changed the gap. DD-RSH-CAM's share of exact exchange falls from 100% at short range to 9% at long range, which is the inverse of the crystal's electronic permittivity, and is half way between at 0.4 Å.", "At each structure's end our DFT code searched for a lower electronic state, with the net spin free. The atoms were held in that search, so it can miss a state that is lower only once they have moved. At a charge of +4 the state that counts is that search's, with two unpaired electrons, and lies 0.34 eV below the state with no net spin from which the search began, which is part of its gain on relaxing.", "With r²SCAN, VASP also relaxed the states that are stable or nearly so in a larger supercell, of 128 atoms whose images lie 16.0 Å apart, and corrected them likewise. That changed their energies by +0.06 eV at +3, +0.07 eV at +2, +0.07 eV at +1 and +0.07 eV at 0. In that cell they and the perfect crystal were last relaxed with four k-points in place of one, which by itself changed their energies by up to 0.04 eV. DD-RSH-CAM wasn't run in that cell, and its energies at those charges are given the same changes. Any other charge takes the change of the nearest one that was repeated.", "As the Fermi level rises through the gap, the defect's charge goes from +2 to +1, then 0. (+2/+1) lies 0.42 eV above the valence-band top and 1.29 eV below the conduction-band bottom. (+1/0) lies 0.91 eV above the valence-band top and 0.80 eV below the conduction-band bottom. No negative state was found to be stable in the gap.", "Counting from the valence-band top, the study from r²SCAN's energies, in HSE06's gap of 1.5 eV, has (+2/+1) at 0.33 eV; (+1/0) at 0.78 eV. That puts (+2/+1) 1.15 eV and (+1/0) 0.71 eV below HSE06's conduction-band bottom.", "At a charge of +2, with two unpaired electrons and 75% of the atoms' spin on one Mo, it has 3 Ga at 2.57 to 2.70 Å, 1 Al at 2.67 Å and 6 As at 2.77 to 2.84 Å. At a charge of +1, with one unpaired electron and 72% of the atoms' spin on one Mo, it has 3 Ga at 2.55 to 2.66 Å, 1 Al at 2.59 Å and 6 As at 2.73 to 2.85 Å. At a charge of 0, it has 3 Ga at 2.54 to 2.57 Å, 1 Al at 2.60 Å and 6 As at 2.84 Å.", "The defect's own relaxation in DD-RSH-CAM gained 0.02 eV at +6, 0.01 eV at +5, 0.35 eV at +4, 0.03 eV at +3, 0.03 eV at +2, 0.02 eV at +1 and 0.02 eV at 0.", "At a charge of 0 the defect can capture a hole from the valence-band top, which frees 0.91 eV. The atoms then move, by 2.2 amu^½ Å in mass-weighted distance, and give 0.16 eV to phonons, so the emission peaks at 0.75 eV. Of that relaxation, 0.03 eV is the correction for the cell's size, mostly for the ions' polarisation beyond it. The motion and its forces are only those within the cell. By the forces that set off that motion, the phonons' mean energy is 24 meV, and so the Huang–Rhys factor is 6.6. That makes the band 0.15 eV wide at half its height in the cold, and 0.22 eV at 300 K. The two states' parabolas cross 0.86 eV up, which is the classical barrier to capture without light. Any error in DD-RSH-CAM's gap passes into these energies. Stiff modes rule the phonons' mean energy, so the Huang–Rhys factor is a lower bound. This isn't the light of a transition within Mo's own d or f shells, which wasn't calculated. This hybrid's light, as it's calculated here, wasn't checked against measurement. This capture's relaxation rests on one k-point in the first supercell, and has no usable check on more. ", "Where Mo has a partly filled d or f shell, its levels are less sure, since its starting structures and spins come from semilocal functionals, and a hybrid too can misplace such a shell. No run was made at a negative charge, since the search stops where PBEsol shows no level of the defect's own for more electrons, so such a state isn't ruled out."]}, "run_times": ["HSE06 single point, with a search for lower states, in our DFT code, 2 runs (64 to 65 atoms): 180 to 1,383 s each on 8 vCPUs (AMD EPYC, Intel Xeon).", "HSE06 relaxation, with a search for lower states, in our DFT code, 8 runs (64 to 65 atoms): 117 to 1,875 s each on 8 vCPUs (AMD EPYC, Intel Xeon).", "HSE06 band edges of the host in our DFT code, 2 runs (16 atoms): 17 to 40 s each on 16 vCPUs (AMD EPYC, Intel Xeon).", "HSE06 relaxation of the host's own cell in our DFT code (16 atoms): 37 s on 16 vCPUs (Intel Xeon).", "DD-RSH-CAM single point, with a search for lower states, in our DFT code, 2 runs (64 to 65 atoms): 259 to 1,648 s each on 8 vCPUs (AMD EPYC, Intel Xeon).", "DD-RSH-CAM relaxation, with a search for lower states, in our DFT code, 8 runs (64 to 65 atoms): 169 to 9,704 s each on 8 vCPUs (AMD EPYC, Intel Xeon).", "DD-RSH-CAM band edges of the host in our DFT code (16 atoms): 20 s on 16 vCPUs (AMD EPYC).", "DD-RSH-CAM relaxation of the host's own cell in our DFT code (16 atoms): 61 s on 8 vCPUs (AMD EPYC).", "DD-RSH-CAM band edges of the host in our DFT code (16 atoms): 48 s on 8 vCPUs (AMD EPYC).", "HSE06 single point of a reference in our DFT code (1 atoms): 11 s on 8 vCPUs (AMD EPYC).", "r²SCAN single point, with a search for lower states, in our DFT code, 4 runs (64 to 65 atoms): 46 to 361 s each on 8 vCPUs (AMD EPYC, Intel Xeon).", "r²SCAN single point of a reference in our DFT code (1 atoms): 4 s on 8 vCPUs (AMD EPYC).", "G₀W₀ of the host in our DFT code (16 atoms): 34 s on 16 vCPUs (Intel Xeon).", "G₀W₀ of a doped supercell in our DFT code (65 atoms): 125 s on 16 vCPUs (AMD EPYC)."]}